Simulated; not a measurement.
{"material": "amorphous Ge₃₇Te₆₃", "nominal_atomic_percent": {"Ge": 37.0, "Te": 63.0}, "how_its_cells_were_made": "A learned potential (a NEP) cooled 6 melts of about 100 atoms (starting temperature 1200 K) at 0.7 to 2.1 K/ps, under 0.3 GPa, and another, PET-MAD, annealed them. VASP, in r²SCAN+rVV10 without spin, then relaxed each glass's atoms and volume at 0 K. The melts were cooled under a load, which was chosen to bring six trial glasses near their measured densities. So fast a quench leaves more disorder than a real glass has, and the composition may really crystallise or unmix.", "cell": "Number 5 of 6. One cell's values scatter about the glass's.", "atoms_in_the_cell": {"Ge": 37, "Te": 63}, "structure": {"method": "A learned potential's quench, last relaxed in r²SCAN+rVV10 by our DFT code.", "cubic_cell_side_angstrom": 14.791, "positions_angstrom": {"Ge": [[1.58, 8.18, 10.94], [8.48, 6.39, 5.85], [2.02, 4.47, 2.81], [14.23, 4.2, 9.3], [3.88, 2.81, 2.73], [10.42, 1.18, 1.43], [14.02, 14.76, 8.79], [9.81, 4.22, 12.53], [5.14, 10.03, 7.84], [7.18, 11.2, 3.84], [2.65, 11.96, 11.61], [3.89, 2.76, 13.63], [2.69, 2.24, 9.58], [10.49, 14.54, 12.74], [9.51, 10.21, 12.11], [0.6, 10.26, 0.18], [5.43, 6.97, 9.66], [8.0, 6.3, 1.36], [13.93, 12.73, 5.5], [3.15, 12.76, 0.51], [5.95, 8.84, 3.6], [0.27, 6.11, 6.4], [12.47, 1.79, 7.41], [6.72, 3.76, 10.61], [9.24, 12.01, 0.58], [13.83, 5.36, 2.21], [13.56, 10.71, 11.75], [6.45, 1.19, 5.14], [9.12, 8.47, 0.97], [0.08, 2.05, 12.26], [9.95, 14.02, 5.7], [11.96, 7.14, 11.53], [1.03, 8.19, 3.77], [10.24, 13.02, 9.18], [5.93, 11.01, 11.64], [10.96, 5.36, 8.39], [4.84, 14.34, 4.11]], "Te": [[12.53, 1.05, 14.36], [3.98, 12.71, 5.92], [4.81, 1.85, 11.32], [11.27, 3.86, 5.95], [5.62, 4.72, 8.3], [9.75, 11.79, 3.18], [7.12, 8.92, 9.4], [14.59, 8.36, 13.38], [5.54, 3.56, 4.59], [6.03, 6.04, 12.15], [5.54, 6.97, 1.71], [5.51, 2.17, 0.8], [9.54, 5.77, 3.5], [8.54, 12.65, 11.14], [4.8, 13.16, 13.23], [11.49, 9.54, 10.31], [7.35, 10.23, 0.17], [11.34, 11.33, 13.9], [11.51, 8.4, 14.61], [13.49, 6.71, 9.13], [8.83, 1.15, 4.12], [12.43, 4.14, 12.8], [1.26, 0.12, 10.64], [0.19, 3.28, 6.99], [11.7, 5.41, 0.71], [9.73, 11.07, 7.46], [0.64, 12.57, 13.85], [1.23, 6.11, 0.9], [9.89, 8.78, 3.48], [10.42, 7.66, 6.99], [14.63, 3.02, 3.03], [0.68, 9.25, 6.29], [2.58, 5.95, 4.91], [3.61, 9.45, 12.49], [6.34, 0.84, 7.75], [9.37, 6.23, 10.93], [9.8, 0.58, 8.11], [7.12, 12.01, 6.46], [0.68, 10.48, 9.9], [1.37, 4.24, 11.07], [12.21, 2.78, 10.14], [12.52, 0.19, 5.11], [0.87, 13.29, 7.3], [3.56, 9.93, 3.76], [4.68, 12.14, 9.57], [6.13, 7.53, 5.88], [13.95, 10.27, 2.4], [8.15, 4.16, 14.6], [8.99, 1.84, 11.72], [1.71, 1.7, 14.39], [12.25, 14.0, 1.68], [0.66, 12.41, 3.37], [12.89, 10.38, 6.17], [3.62, 0.45, 7.33], [3.67, 5.4, 13.53], [3.26, 9.91, 0.67], [8.56, 4.05, 7.06], [12.57, 13.22, 10.49], [8.56, 14.47, 14.75], [3.22, 7.91, 8.66], [5.89, 12.91, 2.23], [13.33, 6.8, 4.34], [2.61, 0.62, 3.3]]}}, "density": {"method": "The volume that VASP's r²SCAN+rVV10 gave after the learned potential's quench.", "known_error": "It was about 4% under the measured density in 32 chalcogenide glasses and films.", "g_per_cm3": 5.5}, "thermal_conductivity": {"method": "Calculated by the harmonic theory of Allen and Feldman, in r²SCAN+rVV10 without spin, by our plane-wave PAW DFT code. That relaxed the cell's atoms again at its volume, to 0.003 eV/Å, and found its force constants by perturbation theory, at 300 eV and Γ. They were interpolated to 4×4×4 wavevectors. The long-ranged forces of the Born charges are left out in this cell, where the filled and empty levels at that k-point, which may be a defect's, lie within 0.5 eV, and the levels there are smeared by 0.05 eV. A mode's diffusivity sums its couplings to the others by the heat flux, and we gave that sum's delta function a Gaussian's standard deviation of 0.29 meV, which is four spacings of the lower half of the modes. The modes have Bose–Einstein statistics, and the structure is frozen at every temperature. Anharmonicity, the long free paths of sound waves, any electrons' heat and a film's interfaces are left out.", "known_error": "It usually reads low, and it failed its check on changes. For about 35 chalcogenide glasses and films at room temperature, it gave a median of about 0.75 of the measured value, and 0.6 to 1.15 for eight in ten. Most bulk selenides read about 0.7, as did Ge₂Sb₂Te₅, the best-measured film, while one laboratory's films and two Te-rich glasses mostly read high. It followed the changes among bulk Ge–Ga–Se glasses, but among like tellurides it did worse than assuming none. Other temperatures are unchecked, and many such glasses soften or crystallise below 600 K.", "at_300_k_w_per_m_k": 0.148, "along_x_y_and_z_at_300_k_w_per_m_k": [0.146, 0.136, 0.163], "by_temperature_w_per_m_k": {"100 K": 0.139, "150 K": 0.145, "200 K": 0.147, "250 K": 0.148, "300 K": 0.148, "400 K": 0.149, "500 K": 0.149, "600 K": 0.149}}, "notes_on_the_results": {"remarks": ["2 of the 6 melts showed Bragg peaks at first, and ended amorphous only when cooled again, faster."]}, "run_times": ["r²SCAN+rVV10 relaxation, perturbation theory and Allen–Feldman sums in our DFT code (100 atoms): 2,792 s on 16 vCPUs (AMD EPYC)."]}